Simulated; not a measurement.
{"formula": "MgZr2Ir2", "space_group": "P4/mbm", "property": "plasma frequency and Fermi velocity", "method": {"name": "r²SCAN", "program": "The DFT code and BoltzTraP2 26.3.1", "known_error": "In our tests on 28 metals, its plasma frequencies missed the measured ones by 13% in the median and were mostly too high, most of all in the magnets Fe and FeSn, at 1.7 and 2.6 times the measured."}, "notes": ["BoltzTraP2 interpolated the bands from 714 irreducible k-points. The sums over the Fermi surface are at 300 K, without spin–orbit coupling. The plasma frequency is Drude's, unscreened. All electrons are taken to have one mean free path λ, which isn't calculated. Correlations that make electrons heavier are left out."], "values": {"plasma_frequency_eV": 4.04, "rms_fermi_velocity_1e5_m_per_s": 4.14, "resistivity_times_mean_free_path_1e-16_ohm_m2": 13.6, "lowest_plasma_frequency_eV": 3.5, "highest_plasma_frequency_eV": 4.28, "resistivity_times_mean_free_path_along_best_axis_1e-16_ohm_m2": 12.4, "resistivity_times_mean_free_path_along_worst_axis_1e-16_ohm_m2": 16.7}, "structure": {"cell": {"a": 7.745, "c": 3.164}, "sites": [["Mg", "2a", 0, 0, 0], ["Zr", "4h", 0.1575, 0.6575, 0.5], ["Ir", "4g", 0.3607, 0.8607, 0]], "relaxed_in": "r²SCAN", "starting_structure": "a calculated one from the Alexandria database"}, "ground_state": {"method": "r²SCAN", "program": "dft", "energy_above_hull_meV_per_atom": 54, "magnetic_order": "none"}, "notes_on_the_results": {"notes": ["The plasma frequency is 4.28 eV in the ab plane and 3.50 along c, with a root mean square of 4.04. On their own k-mesh, these sums have 0.69 states per eV and atom at the Fermi level.", "The resistivity times λ is 12.4 × 10⁻¹⁶ Ω m² in the ab plane and 16.7 along c, with a harmonic mean of 13.6."]}, "run_times": {"this_property": ["r²SCAN single point with band energies (10 atoms, 224 k-points, bands at 54 k-points): 29 s on 4 vCPUs (Intel Xeon).", "r²SCAN single point with band energies, 6 runs (10 atoms, 224 k-points): from 13 s (bands at 120 k-points) to 23 s (bands at 714 k-points) on 16 vCPUs (Intel Xeon), summing to 1.8 min.", "BoltzTraP2, band interpolation and Boltzmann transport, 4 runs (10 atoms, 8 bands): from 4 s (54 irreducible k-points) to 8 s (714 irreducible k-points) on 4 vCPUs (AMD EPYC), summing to 23 s.", "Together these used 33 vCPU-minutes."]}}